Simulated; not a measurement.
{"formula": "Tl2ZnNiF6", "space_group": "P4/mmm", "property": "refractive index and optical absorption", "method": {"name": "r²SCAN+U by independent particles, moved to HSE06's gap, without excitons, local fields, phonons or spin–orbit coupling", "program": "dft", "known_error": "We have no test on magnets, and in our tests on 54 other crystals with direct gaps over 1.2 eV, it missed the refractive index measured below the gap by 3% on average."}, "notes": ["In a magnet one shift for all transitions is crude, and those within an ion's own shell, which colour many such crystals, are missing. If p, d or f levels of Tl form a band edge, spin–orbit coupling mixes them, which can shrink the spread between polarisations.", "Spin–orbit coupling, which is left out, narrows the band gap by an estimated 0.07 eV, and may move the onsets by as much.", "The onsets share the error of HSE06's gap. In our tests on 44 magnetic insulators of 3d metals, HSE06 missed the measured gap, mostly an edge of absorption, by 0.7 eV on average, and was usually too wide.", "The remaining notes are on the crystal's structure and ground state.", "In our tests on five chlorides and bromides, the gap in r²SCAN with a U was up to 1.5 eV too narrow. We have tested no fluoride, whose gap may be several eV too narrow.", "r²SCAN+U can choose the wrong magnetic order, or give one to a crystal that really has none."], "values": {"refractive_index_at_long_wavelengths": 1.83, "electronic_permittivity": 3.35, "refractive_index_at_589_nm": 1.87, "refractive_index_at_589_nm_by_polarisation": {"across c": 1.86, "along c": 1.87}, "birefringence_at_long_wavelengths": 0.002, "birefringence_at_589_nm": 0.003, "abbe_number": 34, "onset_of_direct_absorption_at_1_per_μm_eV": 4.72, "onset_above_band_gap_eV": 0.22, "onset_of_direct_absorption_at_10_per_μm_eV": 5.8, "direct_absorption_at_589_nm_per_μm": 0, "efficiency_of_an_ideal_solar_cell_0.5_μm_thick_by_direct_absorption_percent": 0.0}, "structure": {"cell": {"a": 5.808, "c": 4.101}, "sites": [["Tl", "2e", 0, 0.5, 0.5], ["Zn", "1a", 0, 0, 0], ["Ni", "1c", 0.5, 0.5, 0], ["F", "1b", 0, 0, 0.5], ["F", "1d", 0.5, 0.5, 0.5], ["F", "4j", 0.2514, 0.2514, 0]], "relaxed_in": "r²SCAN+U (U = 2.4 eV on Ni)", "starting_structure": "a calculated one, made by putting other elements into a structure from the Materials Project or the Crystallography Open Database and relaxing it with the learned potential PET-OMat"}, "ground_state": {"method": "r²SCAN+U", "program": "dft", "energy_above_hull_meV_per_atom": 1, "magnetic_order": "antiferromagnetic"}, "notes_on_the_results": {"notes": ["Every transition is moved up by 0.83 eV, which makes the least direct gap 4.70 eV, as in HSE06. The band gap in HSE06 is 4.51 eV, and without phonons nothing is absorbed between the two.", "The transition across r²SCAN+U's least direct gap is allowed: its Kane energy 2|p|²/m is 1.73 eV, as a mean over polarisations (2.6 across c and 0.00 along c). That is summed over the 3 transitions within about 0.03 eV of the lowest. Another strong transition lies only 0.13 eV higher, and isn't counted.", "Some polarisation reaches 1 per μm at 4.71 eV, and at 4.82 eV all of them do, a spread of 0.11 eV. By axis, it is first reached at 4.71 eV across c and 4.82 eV along c.", "Up to 12 eV, the mean ε₂, smoothed by 0.1 eV, has peaks of 0.65 at 5.0 eV, 4.4 at 6.7 eV, 3.6 at 8.2 eV and 7.1 at 9.3 eV."]}, "run_times": {"this_property": ["HSE06 single point with band energies (20 atoms, 3×3×3 k-mesh, bands at 4 k-points, spin-polarised): 24 s on 16 vCPUs (AMD EPYC).", "r²SCAN+U single point with independent-particle optics (20 atoms, 192 k-points, 48-point k-mesh for the optics, 168 bands, k·p interpolation between the k-points, spin-polarised): 73 s on 16 vCPUs (Intel Xeon).", "r²SCAN+U single point with independent-particle optics (20 atoms, 192 k-points, 1 k-point for the optics, 45 empty bands, spin-polarised): 31 s on 16 vCPUs (Intel Xeon).", "Together these used 34 vCPU-minutes."]}}